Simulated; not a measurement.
{"material": "amorphous As₃₇Sb₂₂Te₄₁", "family": "infrared chalcogenide glasses", "design": {"base": "Te", "second": "Sb", "second_percent": 22, "third": "As", "third_percent": 37, "fourth": null, "fourth_percent": 0}, "nominal_atomic_percent": {"As": 37.0, "Sb": 22.0, "Te": 41.0}, "method": "One cell of this glass, which learned potentials quenched from the melt and DFT then relaxed. One cell's values scatter about the glass's. The melts were cooled under a load, which was chosen to bring six trial glasses near their measured densities. So fast a quench leaves more disorder than a real glass has, and the composition may really crystallise or unmix. VASP then calculated the cells in r²SCAN+rVV10 at one k-point, without spin. A cell counts as relaxed if no force is over 0.15 eV/Å. A learned potential proposes how the ions follow a strain or a field, and directions in which it slides are pinned. That can leave one cell's modulus a fifth too high. The moduli are Voigt's averages, an upper bound. Neighbours are counted within 0.4 Å of the sum of their covalent radii but not across four-membered rings, and their means are over the atoms. The mean bond length averages each kind of bond's median. The formation energy is from the elements' crystals and molecules, whose runs had their own cutoff and k-meshes, with no correction. The electrons' responses are plain r²SCAN's. The spectrum is of independent electrons on a finer mesh, with the empty bands raised by HSE06's shift. Tauc's line is fitted where α is 100,000 to 400,000 per cm. The index is at 1550 nm, from that spectrum alone. The index leaves out the defects' absorption, below the Tauc gap or under 0.25 eV in r²SCAN. A nearly gapless cell's index can be a fifth from the others'.", "check_against_measurements": {"summary": "Against measurements on chalcogenide films and glasses, this method's mean error, and its root-mean-square error in a change, were: density 3% low and 4% (32 cases, and 1 with no value); Young's modulus 14% low and 20% (32 cases); index 7% high and 11% (18 cases); dielectric constant κ 4% high and 24% (8 cases, and 2 with no value); Tauc gap 22% low and 29% (27 cases). Over amorphous materials of all sorts, they were 1% high and 2% for 50 bond lengths, and 1% high and 13% for 53 coordination numbers. Between like materials the Tauc gap did no better than predicting no change. There were too few cases to judge dielectric constant κ. No formation energy or thermal conductivity was compared.", "properties": {"density": {"bar": "met", "least_change_taken_as_resolved": "10%"}, "Young's modulus": {"bar": "missed, with an error in a change of 20%, against a bar of 13% and 44% for predicting no change", "least_change_taken_as_resolved": "22%"}, "refractive index": {"bar": "missed, with an error in a change of 11%, against a bar of 3.5% and 22% for predicting no change", "least_change_taken_as_resolved": "13%"}, "mean bond length": {"bar": "missed, with an error in a change of 2.7% among films, against a bar of 2% and 22% for predicting no change", "least_change_taken_as_resolved": "4%"}, "mean coordination number": {"bar": "missed, with an error in a change of 13% (15% among films), against a bar of 10% and 69% for predicting no change", "least_change_taken_as_resolved": "17%"}}, "failed": {"Tauc gap, between like materials": "an error in a change of 29%, against a bar of 9% and 24% for predicting no change"}}, "atoms_in_the_cell": {"As": 38, "Sb": 22, "Te": 42}, "density_g_per_cm3": 5.409, "youngs_modulus_gpa": 20.061, "mean_coordination": 2.686, "mean_bond_length_angstrom": 2.706, "formation_energy_ev_per_atom": 0.067, "bulk_modulus_gpa": 16.322, "shear_modulus_gpa": 7.744, "failures": [], "structure_from_the_learned_potential": {"cubic_cell_side_angstrom": 14.716, "positions_angstrom": {"As": [[0.177, 0.346, 0.067], [11.844, 3.556, 10.599], [11.027, 1.489, 9.424], [6.02, 5.141, 3.195], [7.489, 13.895, 9.49], [1.601, 14.517, 4.085], [9.719, 3.489, 11.86], [3.627, 6.451, 0.286], [11.418, 4.728, 0.279], [8.737, 2.398, 9.834], [2.342, 10.269, 1.759], [12.958, 13.684, 14.025], [1.772, 6.674, 1.842], [7.186, 12.806, 13.118], [11.686, 9.86, 12.097], [12.932, 2.363, 12.44], [13.594, 4.02, 14.12], [5.601, 7.533, 3.389], [5.017, 0.783, 11.739], [12.884, 0.413, 5.58], [12.154, 8.278, 13.948], [5.05, 14.129, 9.578], [14.541, 13.601, 2.606], [3.724, 3.212, 9.355], [10.557, 14.636, 11.336], [1.261, 12.338, 0.95], [0.665, 8.664, 0.951], [7.633, 12.848, 7.233], [8.102, 12.028, 10.927], [4.707, 4.418, 1.201], [8.931, 4.462, 8.461], [0.13, 1.712, 4.756], [5.197, 8.153, 1.028], [13.977, 11.439, 14.456], [10.681, 1.553, 13.182], [0.961, 13.146, 7.176], [13.437, 14.074, 7.72], [4.661, 3.278, 11.62]], "Sb": [[10.248, 8.639, 1.094], [13.883, 4.987, 7.68], [6.741, 14.712, 4.439], [8.796, 10.568, 8.266], [3.022, 7.284, 4.269], [10.409, 11.875, 4.226], [3.509, 10.052, 8.441], [1.142, 1.168, 12.418], [8.219, 9.738, 14.013], [8.483, 5.601, 2.14], [9.254, 1.343, 4.946], [4.984, 5.663, 8.564], [4.683, 10.788, 4.624], [12.017, 4.279, 3.989], [14.534, 1.349, 9.048], [1.917, 8.696, 13.219], [13.368, 8.734, 10.257], [5.733, 1.85, 8.205], [7.316, 13.068, 1.865], [2.432, 3.738, 2.537], [11.452, 8.423, 6.456], [1.641, 5.585, 10.295]], "Te": [[1.825, 10.331, 4.375], [3.085, 1.013, 2.26], [4.47, 12.66, 2.472], [4.264, 12.392, 7.012], [7.876, 10.705, 3.224], [4.174, 11.923, 11.414], [13.507, 2.173, 1.298], [11.912, 10.636, 2.16], [2.461, 3.568, 13.146], [7.305, 0.726, 12.986], [7.185, 3.891, 6.586], [10.206, 14.34, 2.812], [8.828, 2.834, 1.554], [11.659, 10.874, 7.953], [9.532, 12.526, 14.249], [1.323, 2.568, 6.975], [10.597, 6.34, 13.054], [11.632, 6.812, 8.794], [0.661, 10.585, 7.773], [0.457, 10.89, 12.118], [1.73, 14.07, 9.562], [8.633, 8.611, 6.258], [7.313, 5.747, 10.133], [1.29, 7.031, 7.938], [12.97, 13.601, 11.39], [4.168, 10.463, 13.831], [4.444, 1.109, 5.818], [13.598, 12.354, 4.732], [6.213, 10.256, 10.341], [14.332, 6.658, 11.999], [9.704, 5.63, 4.824], [11.845, 2.872, 6.671], [9.93, 14.122, 6.913], [14.029, 5.921, 5.07], [6.999, 6.987, 14.248], [3.405, 4.497, 5.06], [9.333, 8.896, 11.514], [3.992, 6.964, 10.965], [3.344, 14.285, 13.392], [6.324, 1.733, 2.203], [4.988, 8.353, 6.758], [12.657, 6.346, 1.871]]}}, "structure_relaxed_by_dft": {"cubic_cell_side_angstrom": 14.95, "positions_angstrom": {"As": [[14.754, 0.25, 0.414], [11.976, 3.47, 11.098], [11.079, 1.4, 9.94], [5.702, 5.249, 3.149], [7.859, 14.152, 9.627], [1.502, 14.808, 4.081], [9.837, 3.473, 12.363], [3.495, 6.368, 14.929], [11.499, 4.662, 0.44], [8.831, 2.424, 10.301], [2.644, 10.444, 1.357], [13.035, 13.626, 14.404], [1.551, 6.752, 1.407], [7.131, 12.832, 13.159], [11.924, 9.89, 12.672], [13.038, 2.218, 12.936], [13.703, 3.907, 14.616], [5.207, 7.659, 3.185], [4.936, 0.579, 11.73], [13.098, 0.346, 5.806], [12.378, 8.224, 14.448], [5.406, 14.516, 9.483], [0.021, 13.636, 2.42], [3.978, 3.313, 9.389], [10.645, 14.809, 11.846], [1.558, 12.599, 0.623], [0.792, 8.945, 0.585], [8.045, 12.975, 7.449], [8.274, 12.172, 11.035], [4.647, 4.421, 1.006], [9.347, 4.476, 8.981], [14.942, 1.777, 4.848], [5.059, 8.071, 0.722], [14.471, 11.595, 14.523], [10.76, 1.541, 13.689], [0.775, 13.33, 7.171], [13.686, 14.442, 8.064], [4.824, 3.094, 11.692]], "Sb": [[10.516, 8.837, 1.347], [13.915, 5.132, 8.018], [6.772, 0.294, 4.403], [9.298, 10.705, 8.415], [2.575, 7.371, 3.858], [10.612, 12.093, 4.297], [3.779, 10.601, 8.2], [1.209, 0.657, 12.628], [8.407, 9.799, 14.456], [8.166, 5.859, 2.202], [9.461, 1.336, 4.759], [5.229, 5.702, 8.742], [4.676, 10.883, 4.415], [11.882, 4.204, 4.544], [14.781, 1.603, 9.209], [1.983, 8.825, 13.103], [13.574, 8.848, 10.759], [5.999, 1.921, 8.322], [7.616, 13.357, 1.941], [2.235, 3.617, 2.012], [12.591, 8.987, 7.114], [1.659, 5.704, 10.302]], "Te": [[1.823, 10.564, 3.873], [3.162, 0.975, 2.351], [4.746, 12.817, 2.141], [4.325, 12.776, 6.475], [8.088, 10.999, 3.424], [4.368, 11.961, 11.478], [13.403, 2.117, 1.607], [12.178, 10.958, 2.179], [2.522, 3.188, 13.018], [7.223, 0.499, 13.002], [8.008, 3.9, 6.777], [10.49, 14.552, 2.702], [8.786, 3.16, 1.504], [12.089, 11.215, 8.875], [9.407, 12.697, 14.55], [1.211, 2.733, 7.008], [10.757, 6.362, 13.515], [11.797, 7.092, 9.109], [0.791, 10.918, 8.2], [0.552, 11.17, 12.119], [2.014, 14.922, 9.969], [9.994, 9.356, 5.957], [7.492, 5.79, 10.394], [1.11, 7.278, 8.076], [13.117, 13.875, 11.783], [4.536, 10.231, 13.734], [4.756, 1.738, 5.818], [14.014, 12.764, 5.178], [6.404, 10.466, 10.251], [14.717, 6.602, 12.264], [9.556, 5.704, 5.287], [12.0, 2.922, 7.208], [10.086, 14.557, 6.921], [13.747, 6.137, 5.426], [7.184, 6.937, 14.553], [2.792, 4.602, 4.57], [9.538, 9.098, 11.924], [4.035, 7.176, 10.898], [3.211, 13.994, 13.845], [6.385, 1.831, 2.052], [4.667, 8.579, 6.513], [12.476, 6.233, 2.268]]}}, "run_times": ["melt and quench on a learned NEP in LAMMPS, and an anneal on PET-MAD-S 1.6, 6 runs (98 to 102 atoms): 681 to 878 s each on 4 vCPUs (AMD EPYC, Intel Xeon).", "r²SCAN+rVV10 relaxation in VASP, 6 runs (98 to 102 atoms): 730 to 2,977 s each on 16 vCPUs (AMD EPYC, Intel Xeon).", "r²SCAN response to a field in VASP (98 atoms): 2,263 s on 16 vCPUs (Intel Xeon).", "r²SCAN+rVV10 elastic constants in VASP, 6 runs (98 to 102 atoms): 974 to 1,740 s each on 16 vCPUs (AMD EPYC, Intel Xeon).", "HSE06 levels in VASP, 4 runs (98 to 102 atoms): 134 to 435 s each on 16 vCPUs (AMD EPYC, Intel Xeon).", "r²SCAN optical spectrum in VASP, 4 runs (98 to 102 atoms): 407 to 727 s each on 16 vCPUs (AMD EPYC, Intel Xeon).", "r²SCAN response to a field in VASP, with no result, 3 runs: 140 to 8,031 s each on 16 vCPUs (AMD EPYC, Intel Xeon)."]}